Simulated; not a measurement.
{"fragment": "NH", "formula": "HN", "face": "Ni(111)", "about": "Part of a network of reactions for the thermal atomic layer deposition of Ni on itself. The slab was cut from the crystal at rev-vdW-DF2's lattice (a = 3.497 Å), and is 6.1 Å thick, with its lowest 50% of atoms held. It's a magnet in rev-vdW-DF2, with up to 0.7 μB on an atom, and the learned potentials that proposed its structures take no spin. In rev-vdW-DF2's tests of this slab with Cl, CO and an adatom, a finer k-mesh than the energies' moved an energy of adsorption by up to 0.01 eV (0.8%), a wider cell (where the site was the same) by 0.007 eV (0.4%), and more held layers by 0.01 eV (0.6%), where the percentages are of those energies' mean size. r²SCAN+rVV10 makes the clean slab a stronger magnet than rev-vdW-DF2 does (0.81 μB an atom against 0.65), and can stand apart on it: counted from CH₄ and H₂, it puts a C atom 0.48 eV higher, against at most 0.13 on the pure metals without spin.", "method": "Plane-wave PAW DFT. rev-vdW-DF2 made the structures and vibrations, from starts that learned potentials proposed, and r²SCAN+rVV10, optB88-vdW and RPBE are single points on those structures. optB88-vdW is close kin to rev-vdW-DF2, so their agreement shows little, and RPBE has no dispersion, so it binds large fragments too weakly. A star marks what is adsorbed. Each fragment is alone in its cell on a clean face, where a film that grows is crowded and rough. Energies are electronic, with no zero-point energy unless they say so. The slab is Ni64, with its lowest 32 atoms held, in a cell of 0.85 nm² by 22.5 Å, with a dipole correction. Its k-mesh is 2×2 shifted for structures and 3×3 shifted for energies, which are extrapolated from a Gaussian smearing of 0.2 eV. Each energy had a search for lower electronic states. rev-vdW-DF2's also tested for a magnet, and the other methods have spin only where it found one. Free molecules and solids were relaxed in rev-vdW-DF2 too, in cells and meshes of their own, and each method has one cutoff for them and the slab. Atoms count as bonded within 1.22 times the sum of their covalent radii plus 0.1 Å, and hollows of different stacking aren't told apart. Wavenumbers are with the slab held still, so by the reduced mass the stretch of a bond to one of its atoms is too low, by up to about half where that atom is much the lighter.", "search": "The learned potential PET-MAD relaxed 32 starts, which were made by docking it at random sites. It then tried 16 changes to the lowest. Another learned potential relaxed 48 more starts. DFT relaxed 2 of the proposed structures.", "known_errors": ["Against 9 binding energies of H, O and small molecules on Ru, Rh and Ir, derived from measurements, the mean absolute error was 0.33 eV (29% of the mean size) in rev-vdW-DF2, 0.49 (43%) in r²SCAN+rVV10, 0.33 (29%) in optB88-vdW and 0.29 (25%) in RPBE. In rev-vdW-DF2, all of them were too strong. RPBE's error is mostly that of NH₃ and two alkanes, which it binds too weakly or not at all. In rev-vdW-DF2, 7 differences between them of over 0.2 eV (0.61 on average) were 25% off, and 100% had the right sign. So rev-vdW-DF2 missed our pass mark (0.2 eV and 25%, with differences under 50% off and 85% right in sign). Trends between faces are barely tested. No measured case had a halogen, a precursor or a large ligand, or was on Mo or a compound.", "A random 75 early fragments were searched again, about three times as hard and from another seed. In rev-vdW-DF2 that found a state over 0.1 eV lower (3% of a mean formation energy) in 6 of them, by at most 0.8 eV. The larger ones among them had had about 50 to 65 starts on PET-MAD, where later ones have 112."], "formation_energy_eV": {"reaction": "NH3(g) → NH* + H2(g)", "rev-vdW-DF2": -0.25, "r²SCAN+rVV10": -0.22, "optB88-vdW": -0.26, "RPBE": 0.28, "range": "0.54 eV, 214% of their mean size (0.04 eV without RPBE)", "signs": "differ, but only by RPBE's"}, "in_rev-vdW-DF2": {"bonded": "N to 3 Ni", "bonds_to_the_slab_Å": {"N1–Ni(s)": [1.82, 1.82, 1.83]}, "own_bonds_Å": {"N1–H2": 1.03}, "bader_charge_e": -0.61, "bader_charges_e": {"N1": -1.0, "H2": 0.4}, "work_function_eV": {"clean": 5.33, "with_it": 4.99}, "d_band_centre_of_the_bonded_atoms_when_clean_eV": -1.46, "moment_of_the_cell_μB": {"clean": 41.45, "with_it": 40.57}, "largest_move_of_a_slab_atom_Å": 0.1, "wavenumbers_cm-1": "427 435 557 669 673 3368", "poses_and_their_eV_above_it_on_the_structures_mesh": [["N to 3 Ni", 0.0], ["N to 3 Ni", 0.1]], "structure_Å": "N1 0.00 0.00 1.18; H2 0.01 0.00 2.21; Ni(s) 1.27 0.74 0.10; Ni(s) 0.00 -1.47 0.10; Ni(s) -1.28 0.74 0.10"}, "run_times": ["a search for a fragment's poses with the learned potential PET-MAD (66 atoms): 68 s on 16 vCPUs (Intel Xeon).", "relaxations with a learned potential, and not DFT (66 atoms): 3 s on one shared H100.", "rev-vdW-DF2 relaxation of a slab, 3 runs (64 to 66 atoms): 78 to 262 s each on 16 vCPUs (AMD EPYC, Intel Xeon).", "rev-vdW-DF2 single point on a slab, with a search for lower electronic states, 3 runs (64 to 66 atoms): 119 to 168 s each on 16 vCPUs (AMD EPYC, Intel Xeon).", "r²SCAN+rVV10 single point on a slab, with a search for lower electronic states, 2 runs (64 to 66 atoms): 550 to 977 s each on 16 vCPUs (Intel Xeon).", "optB88-vdW single point on a slab, with a search for lower electronic states, 2 runs (64 to 66 atoms): 158 to 211 s each on 16 vCPUs (AMD EPYC, Intel Xeon).", "RPBE single point on a slab, with a search for lower electronic states, 2 runs (64 to 66 atoms): 302 to 316 s each on 16 vCPUs (Intel Xeon).", "rev-vdW-DF2 force constants of an adsorbate by finite differences in the DFT code (66 atoms): 666 s on 16 vCPUs (Intel Xeon)."]}